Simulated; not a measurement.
{"formula": "La3Pt4Ge2Si2", "space_group": "Immm", "property": "relaxed structure and formation energy", "method": {"name": "r²SCAN", "program": "our DFT code", "known_error": "On alloys and other crystals with few anions or none in our tests, it missed measured formation enthalpies by 0.05 eV per atom and volumes by 1.5% on average. Its competing phases and elements may have used any of our builds. Put on one zero, their energies agreed within 0.13 meV per atom in nine of ten, but about one magnetic run in fifty ended in another state."}, "notes": ["A learned potential took the relaxation's first steps, and DFT finished it. No distortion of lower symmetry was looked for, except any that an order of spins or orbitals brings, so the crystal may be unstable against one.", "The values with spin–orbit coupling rest on a further run, with no atom moved. All the others leave it out. In our tests on six compounds, our DFT code and VASP differed by 0.01 eV per atom on average in the coupling's effect on the formation energy.", "The hull is built from a list of measured and predicted phases of these elements, in the same method. Most of those were relaxed by a learned potential and then loosely by DFT, which in a few left the potential's cell as it was.", "In our tests the cohesive energies of 22 transition metals missed by 0.4 eV per atom on average, and a compound carries its elements' errors in proportion.", "The states at the Fermi level are averaged over about 0.1 eV.", "A label such as La1 counts that element's sites, in the structure's order.", "The formation energy is relative to double hcp La, fcc Pt, diamond Ge and diamond Si.", "Our list of phases has no other structure of this formula, so none was compared."], "values": {"formation_energy_eV_per_atom": -1.19, "energy_above_hull_meV_per_atom": 9, "cohesive_energy_eV_per_atom": 5.88, "band_gap_eV": 0.0, "states_at_fermi_level_per_eV_per_atom": 0.57, "unenhanced_sommerfeld_coefficient_mJ_per_K2_per_mol_of_atoms": 1.35, "density_g_per_cm3": 10.13, "volume_Å3_per_atom": 20.85, "magnetic_order": "none", "formation_energy_with_spin_orbit_eV_per_atom": -1.177, "band_gap_with_spin_orbit_eV": 0.0, "states_at_fermi_level_with_spin_orbit_per_eV_per_atom": 0.56, "dimensions_of_bonding": 3, "is_polar": false, "nearest_neighbours_Å": {"Pt–Si": 2.39, "Pt–Ge": 2.51, "La–Ge": 3.21}, "neighbours": {"La1": "8 Ge at 3.30 Å and 4 Pt at 3.32 Å", "La2": "2 Ge at 3.21 Å, 8 Pt (4 at 3.24, 2 at 3.28 and 2 at 3.38 Å) and 4 Si at 3.31 Å [1 more Si at 3.79 Å]", "Pt1": "4 Si (2 at 2.44 and 2 at 2.54 Å), 4 Pt at 3.05 Å and 4 La (2 at 3.28 and 2 at 3.38 Å)", "Pt2": "1 Si at 2.39 Å, 2 Ge at 2.51 Å and 6 La (4 at 3.24 and 2 at 3.32 Å)", "Ge": "2 Pt at 2.51 Å, 1 Ge at 2.52 Å and 6 La (2 at 3.21 and 4 at 3.30 Å)", "Si": "5 Pt (1 at 2.39, 2 at 2.44 and 2 at 2.54 Å) and 4 La at 3.31 Å [1 more La at 3.79 Å]"}, "shortest_distances_of_other_pairs_Å": {"Si–Si": 3.94}, "lowest_mixture_of_other_formulas": [{"formula": "LaPtGe", "space_group": "I4_1md", "share_of_atoms": 0.545, "formation_energy_eV_per_atom": -1.206, "structure_is_from": "the Materials Project"}, {"formula": "LaPt2Si2", "space_group": "P4/nmm", "share_of_atoms": 0.455, "formation_energy_eV_per_atom": -1.189, "structure_is_from": "the Materials Project"}], "energy_above_that_mixture_meV_per_atom": 9}, "structure": {"cell": {"a": 4.285, "b": 4.329, "c": 24.726}, "sites": [["La", "2a", 0, 0, 0], ["La", "4j", 0.5, 0, 0.3526], ["Pt", "4i", 0, 0, 0.2469], ["Pt", "4j", 0.5, 0, 0.1027], ["Ge", "4i", 0, 0, 0.449], ["Si", "4j", 0.5, 0, 0.1994]], "relaxed_in": "r²SCAN", "before_relaxation": {"source": "a guess, made by putting other elements into another crystal's structure, and relaxing or resizing it with learned potentials", "space_group": "Immm", "cell": {"a": 4.209, "b": 4.295, "c": 25.087}, "sites": [["La", "2a", 0, 0, 0], ["La", "4j", 0.5, 0, 0.3539], ["Pt", "4i", 0, 0, 0.2498], ["Pt", "4j", 0.5, 0, 0.1018], ["Ge", "4i", 0, 0, 0.4502], ["Si", "4j", 0.5, 0, 0.1989]]}}, "notes_on_the_results": {"notes": ["The relaxed crystal is itself among the listed phases, one built by analogy with a form of La₃Ni₄Ge₂Si₂.", "No lower state came from starting with parallel spins."]}, "run_times": {"relaxation_and_ground_state": ["The learned potential PET-MAD, first guess at the structure, which DFT may not use (11 atoms): 13 s on 4 vCPUs (AMD EPYC).", "Our DFT code, r²SCAN single point, 5 runs (11 atoms): from 10 s (128 k-points, light settings) to 25 s (400 k-points) on 4 vCPUs (AMD EPYC), summing to 90 s.", "Our DFT code, r²SCAN relaxation (11 atoms, 200 k-points, 7 steps): 18 s on 16 vCPUs (AMD EPYC).", "Our DFT code, r²SCAN single point with band energies (11 atoms, 200 k-points, bands at 171 k-points): 15 s on 16 vCPUs (AMD EPYC).", "Our DFT code, r²SCAN single point with density of states (11 atoms, 147 k-points, 1,176-point k-mesh for the density of states): 16 s on 16 vCPUs (AMD EPYC).", "Our DFT code, r²SCAN+SOC single point with density of states (11 atoms, 147 k-points, 1,176-point k-mesh for the density of states): 55 s on 16 vCPUs (AMD EPYC).", "Together these used 35 vCPU-minutes."]}}